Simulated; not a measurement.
{"formula": "Cu2ZnO4", "space_group": "I4_1/amd", "property": "quasiparticle band gap", "method": {"name": "G₀W₀ from r²SCAN with the DFT code's correction for the incomplete basis and the self-energy's off-diagonal terms, without phonons or spin–orbit coupling, but for the values that name the coupling", "program": "The DFT code, with the basis correction and the off-diagonal terms from", "known_error": "In our tests on 40 compounds of Cu, G₀W₀ from r²SCAN with the basis correction and the self-energy's diagonal alone missed 26 measured band gaps by 0.3 eV on average (by 14% in the median) and by 0.8 at worst, and was too wide in 6 and too narrow in 20. It lay from 0.19 eV below to 0.78 eV above the 14 measured optical gaps, which excitons can lower, and differed from them by 7% in the median. Spin–orbit coupling was included in those tests. This record also has the off-diagonal terms, which usually narrow the gaps of Zn's oxides. With them, we have no test against measurement on like compounds."}, "notes": ["For the gap with spin–orbit coupling, each band edge is moved as the coupling moves it in r²SCAN.", "Excitons absorb light below this gap: by some tens of meV in a covalent semiconductor, by up to several tenths of an eV in an oxide, and by 1 to 4 eV where molecular ions or separate groups, such as NO₂⁻ or VO₄³⁻, hold them.", "Coordinates of k are in the reciprocal axes of the conventional cell."], "structure": {"origin_choice": 2, "cell": {"a": 5.405, "c": 10.469}, "sites": [["Cu", "8c", 0, 0, 0], ["Zn", "4b", 0, 0.25, 0.375], ["O", "16h", 0, 0.0223, 0.7486]], "relaxed_in": "r²SCAN", "starting_structure": "a calculated one from the Materials Project"}, "values": {"band_gap_eV": 1.73, "gap_type": "indirect", "valence_top_at": "Γ", "conduction_bottom_at": "near k = (0.46, 0.46, 0.45)", "least_direct_gap_eV": 1.87, "least_direct_gap_at": "near k = (0.49, 0.39, 0.49)", "numerical_error_eV": 0.25, "quasiparticle_weight_at_valence_top": 0.65, "quasiparticle_weight_at_conduction_bottom": 0.67, "gap_between_the_same_states_in_r²SCAN_eV": 0.68, "gap_between_the_same_states_with_bare_exchange_eV": 10.9, "band_gap_with_spin_orbit_eV": 1.73, "least_direct_gap_with_spin_orbit_eV": 1.87}, "ground_state": {"method": "r²SCAN", "program": "dft", "energy_above_hull_meV_per_atom": 36, "band_gap_eV": 0.66, "magnetic_order": "none"}, "notes_on_the_results": {"notes": ["On 75 k-points, with the screening and the empty bands cut off at 100 eV, G₀W₀'s gap is an unconverged 1.83 eV between the two states that form the edges with the basis correction, but before the bands mix. Extrapolating the mesh, from 32 and 75 points, changes that by −0.01 eV. The DFT code's own correction for the incomplete basis, taken from two further runs on that finer mesh, one without it and one with it and with the program's own choice of bands and screening cutoff, changes it by −0.07 eV. The self-energy's off-diagonal terms, which let the bands mix, are from one more run on that mesh, and change the gap by −0.03 eV. An edge lies between the mesh's points, where the correction is interpolated. The numerical error is about ±0.25 eV, mostly from the basis. The basis's share of that error isn't measured for this crystal, but is taken as 40% of the correction, and at least 0.25 eV. That of the mixing isn't estimated, and is left out.", "G₀W₀ more than doubles r²SCAN's gap, so it depends more than usual on that start. In our tests on 14 such crystals (with an extrapolated basis), a start from HSE06 gave 0.1 to 1.3 eV more, with a median of 0.45.", "Where r²SCAN mixes Zn's filled 3d levels into the valence top, the off-diagonal terms can undo part of that and raise the top, though no second code has checked by how much.", "The weights Z, the gaps between the same states and any remark on the bands' order are for the states before they mix.", "The compact d levels of Cu and Zn converge very slowly with the basis in GW, so where they form a band edge, the gap rests on the DFT code's correction for that basis, and may be off by a few tenths of an eV. Its accuracy isn't established for Zn, where the error may be larger.", "Spin–orbit coupling changes r²SCAN's gap by under 0.02 eV.", "The quasiparticle equation is linearised, but for the off-diagonal terms' effect, which is the difference between its roots with and without them. The weights Z are from the runs without the basis correction.", "The DFT code gives the quasiparticle levels and their correction for the basis, and our own scripts extrapolate them in k-points and interpolate them onto a denser mesh of k-points.", "The remaining notes are on the crystal's structure and ground state.", "The crystal lies 36 meV per atom above another structure of this formula, one from the Materials Project in space group Fd-3m."]}, "run_times": {"this_property": ["G₀W₀@r²SCAN quasiparticle energies with their ground state (14 atoms, 32 k-points, 421 bands, 100 eV screening cutoff): 17 s on 4 vCPUs (AMD EPYC).", "G₀W₀@r²SCAN quasiparticle energies with their ground state (14 atoms, 75 k-points, 421 bands, 100 eV screening cutoff): 14 s on 16 vCPUs (AMD EPYC).", "r²SCAN single point with band energies, 2 runs (14 atoms, 147 k-points): 7 s (bands at 11 k-points) and 7 s (bands at 3 k-points) on 4 vCPUs (AMD EPYC).", "G₀W₀@r²SCAN quasiparticle energies without the basis correction, with their ground state (14 atoms, 75 k-points, 421 bands, 100 eV screening cutoff): 49 s on 4 vCPUs (Intel Xeon).", "G₀W₀@r²SCAN quasiparticle energies with the basis correction, with their ground state (14 atoms, 75 k-points, 304 bands, 100 eV screening cutoff): 51 s on 4 vCPUs (Intel Xeon).", "G₀W₀@r²SCAN quasiparticle energies with the basis correction and off-diagonal terms, with their ground state (14 atoms, 75 k-points, 304 bands, 100 eV screening cutoff): 77 s on 4 vCPUs (Intel Xeon).", "r²SCAN+SOC single point with band energies (14 atoms, 5×5×5 k-mesh, with a search for the band edges over many further k-points): 10 s on 16 vCPUs (AMD EPYC).", "Together these used 20 vCPU-minutes."]}}